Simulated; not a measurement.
{"material": "Ti₅Si₃ on β-Ga₂O₃(001)", "family": "contacts to zinc oxide and gallium oxide", "design": {"semiconductor": "beta-Ga2O3", "face": "(001)", "contact": "Ti5Si3"}, "name": "Ti₅Si₃ on β-Ga₂O₃(001)", "semiconductor": "beta-Ga2O3", "semiconductor_face": "(001)", "contact": "Ti5Si3", "contact_structure": "Mn₅Si₃ type", "contact_space_group": "P6_3/mcm", "spin": "none, so any magnetic order is left out", "terminating_element": null, "segregated_element": null, "method": "Periodic cells of alternating semiconductor and contact, each with two interfaces and its own orientation of the contact, which takes the strain. The learned potential PET-MAD chose each cell's endings and arrangement. The DFT code then relaxed all but the semiconductor's middle in r²SCAN (PAW, 480 eV). A barrier joins r²SCAN's Fermi level to the bulk's HSE06 band edges through the electrostatic potential in that middle. It and the interface energy are means of the cell's two interfaces. The interface energy is against the bulk semiconductor and the strained contact, whose strain energy is the learned potential's, at the chemical potentials given, which are in the middle of any range that is left free, and against the pure element for any added atoms. That with no reservoir has each cell at the potentials that favour it least, of those that the two crystals allow. A relaxation has settled once its forces are under 0.12 eV/Å and the next step promises under 0.03 eV, or once they are under 0.35 eV/Å and two steps have gained under 0.03 eV.", "check_against_measurements": {"summary": "This method failed its comparison with measurements on such contacts. Against published electron barriers of 28 contacts on ZnO and β-Ga₂O₃, it was 0.57 eV off (root mean square), and 0.28 eV too low on average. The difference between two contacts was 0.75 eV off, which is worse than the 0.25 eV of predicting none, as it makes barriers vary with the metal far more than measured ones do. Compounds and interface energies are unchecked. That comparison came before the search was made to favour stoichiometric faces, and a rerun of most of its cases was still worse than predicting none. The calculated gaps of ZnO and β-Ga₂O₃ are only 2.50 and 4.19 eV, against a measured 3.35 (as quoted in Allen's thesis, University of Canterbury, 2008) and 4.88 (as quoted by Mock et al., Physical Review B 96, 245205, 2017), so hole barriers are probably too low. So these values are this method's, and aren't known to be a real contact's.", "properties": {}}, "notes": ["every interface is clean and at 0 K; the search lets the outer 3 to 4 Å of each crystal mix, which for a reactive metal can take up most or all of the contact, as that may be only 11 Å thick", "the search is short and can miss the lowest arrangement, and the barriers have no image lowering or band bending", "the k-mesh is shifted to leave out the zone's centre, so states at a band's very edge aren't sampled; a negative barrier means that the Fermi level lies in the band, and its size is rough", "in choosing the cells, any more or less O than a stoichiometric face has was priced at whichever end of the semiconductor's range of chemical potentials favours it least"], "caution": "Some of these results are doubtful; see the notes after them.", "electron_barrier_eV": 0.0, "hole_barrier_eV": 4.18, "hse06_band_gap_eV": 4.19, "interface_energy_J_per_m2": -1.15, "interface_energy_with_no_reservoir_J_per_m2": 0.9, "values_are": "means over the cells", "cells_without_a_result": 0, "barrier_standard_error_eV": 0.27, "barrier_standard_error_is": "from the 0.27 eV by which such a contact's cells usually scatter", "chemical_potentials_against_the_elements_eV": {"Ga": -2.61, "O": -1.74, "Ti": -0.65, "Si": -1.08}, "cells": [{"contact_face": "(10-10)", "contact_strains_percent": [3.0, -5.1], "area_angstrom2": 74.5, "formula": "Ga64O104Si24Ti48", "electron_barrier_eV": 0.0, "hole_barrier_eV": 4.18, "interface_energy_J_per_m2": -1.15, "k_mesh": [4, 4, 1], "largest_force_eV_per_angstrom": 0.112, "relaxation_settled": true, "thickest_mixed_layer_angstrom": 2.2, "contact_atoms": 72, "contact_atoms_over_3.6_angstrom_from_the_semiconductors": 37, "structure_from_the_learned_potential": {"lattice_angstrom": [[4.557, 6.128, 0.0], [-7.596, 6.128, 0.0], [-3.812, 2.174, 38.079]], "species": ["Ti", "Ti", "Ti", "Ti", "Si", "Si", "Si", "Si", "Si", "Si", "Si", "Si", "Ti", "Ti", "Ti", "Ti", "Ti", "Ti", "Ti", "Ti", "O", "O", "O", "O", "O", "O", "O", "Ga", "O", "Ga", "O", "Ga", "O", "Ga", "O", "Ga", "Ga", "Ga", "Ga", "O", "O", "O", "O", "O", "O", "O", "O", "Ga", "Ga", "Ga", "Ga", "O", "O", "O", "O", "Ga", "Ga", "Ga", "Ga", "O", "O", "O", "O", "O", "O", "O", "O", "Ga", "Ga", "Ga", "Ga", "O", "O", "O", "O", "Ga", "Ga", "Ga", "Ga", "O", "O", "O", "O", "O", "O", "O", "O", "Ga", "Ga", "Ga", "Ga", "O", "O", "O", "O", "Ga", "Ga", "Ga", "Ga", "O", "O", "O", "O", "O", "O", "O", "O", "Ga", "Ga", "Ga", "Ga", "O", "O", "O", "O", "Ga", "Ga", "Ga", "Ga", "O", "O", "O", "O", "O", "O", "O", "O", "Ga", "Ga", "Ga", "Ga", "O", "O", "O", "O", "Ga", "Ga", "Ga", "Ga", "O", "O", "O", "O", "O", "O", "O", "O", "Ga", "Ga", "Ga", "Ga", "O", "O", "O", "O", "Ga", "Ga", "Ga", "Ga", "O", "O", "O", "O", "O", "O", "O", "O", "Ga", "Ga", "O", "Ga", "Ga", "Ga", "Ga", "O", "O", "Ga", "O", "Ga", "O", "O", "O", "O", "O", "O", "Ti", "Ti", "Ti", "Ti", "Ti", "Ti", "O", "Ti", "O", "Ti", "O", "Si", "Si", "Si", "Si", "Ti", "Ti", "Ti", "Ti", "Ti", "Ti", "Ti", "Ti", "Ti", "Ti", "Ti", "Ti", "Si", "Si", "Si", "Si", "Si", "Si", "Si", "Si", "Ti", "Ti", "Ti", "Ti", "Ti", "Ti", "Ti", "Ti", "Si", "Si", "Ti", "Ti", "Si", "Si", "Ti", "Ti", "Ti", "Ti", "Ti", "Ti"], "cartesian_positions_angstrom": [[-3.336, 6.625, -15.098], [-5.247, 8.159, -15.031], [0.481, 3.554, -15.024], [-1.418, 5.07, -15.019], [-3.778, 4.014, -14.733], [-2.93, 9.248, -14.7], [0.926, 6.203, -14.682], [-0.005, 0.936, -14.538], [-1.46, 7.145, -13.474], [-5.188, 6.161, -13.433], [2.389, 3.997, -13.304], [-1.366, 2.999, -13.305], [-1.098, 9.724, -12.978], [0.826, 8.172, -12.86], [2.682, 6.566, -12.636], [-2.844, 11.41, -12.516], [0.108, 5.133, -12.448], [-2.92, 5.136, -12.432], [-3.636, 8.066, -12.354], [0.897, 1.923, -12.249], [-4.183, 3.665, -11.619], [-2.569, 9.712, -11.561], [0.857, 6.668, -11.414], [-1.306, 5.036, -11.054], [-6.271, 6.367, -10.901], [-3.296, 6.487, -10.901], [3.25, 6.149, -10.786], [1.616, 3.694, -10.488], [-4.575, 8.542, -10.147], [-1.371, 3.412, -10.095], [0.124, 2.368, -10.112], [0.102, 9.304, -9.869], [-1.396, 8.239, -9.815], [-2.92, 9.312, -9.789], [-2.82, 2.356, -9.743], [-4.73, 6.578, -9.643], [1.668, 6.578, -9.578], [-1.701, 6.396, -9.556], [0.021, 0.48, -9.491], [1.572, 4.736, -8.936], [-4.613, 4.699, -8.865], [-2.983, 10.808, -8.768], [-1.57, 4.647, -8.674], [0.046, 6.7, -8.254], [-3.116, 6.74, -8.194], [-6.068, 6.773, -8.184], [3.106, 6.751, -8.137], [-0.001, 4.878, -7.418], [3.057, 4.859, -7.412], [-1.514, 10.976, -7.382], [-3.052, 4.855, -7.357], [-4.532, 9.056, -7.243], [-0.004, 2.951, -7.219], [-1.518, 9.024, -7.181], [-3.081, 2.929, -7.104], [-0.012, 7.992, -6.83], [-6.072, 8.118, -6.838], [-3.044, 8.038, -6.806], [-1.524, 1.976, -6.808], [-3.029, 11.346, -6.262], [-4.569, 5.238, -6.268], [1.528, 5.188, -6.297], [-1.516, 5.272, -6.246], [-0.004, 7.586, -5.057], [-1.516, 1.49, -5.058], [-3.046, 7.61, -5.051], [-6.074, 7.643, -5.08], [-3.038, 10.878, -4.484], [-4.557, 4.751, -4.484], [1.519, 4.751, -4.484], [-1.519, 4.751, -4.484], [0.0, 3.757, -4.196], [-4.557, 9.885, -4.196], [-3.038, 3.757, -4.196], [-1.519, 9.885, -4.196], [0.0, 1.848, -3.866], [-4.557, 7.976, -3.866], [1.519, 7.976, -3.866], [-1.519, 7.976, -3.866], [-3.038, 12.213, -3.178], [-4.557, 6.085, -3.178], [1.519, 6.085, -3.178], [-1.519, 6.085, -3.178], [0.0, 8.141, -2.462], [-1.519, 2.013, -2.462], [-3.038, 8.141, -2.462], [-6.076, 8.141, -2.462], [0.0, 6.251, -1.775], [3.038, 6.251, -1.775], [-3.038, 6.251, -1.775], [-6.076, 6.251, -1.775], [0.0, 4.341, -1.445], [3.038, 4.341, -1.445], [-3.038, 4.341, -1.445], [-1.519, 10.469, -1.445], [0.0, 9.476, -1.156], [-1.519, 3.348, -1.156], [-3.038, 9.476, -1.156], [1.519, 3.348, -1.156], [0.0, 0.476, -0.616], [-4.557, 6.604, -0.616], [1.519, 6.604, -0.616], [-1.519, 6.604, -0.616], [0.0, 9.008, 0.616], [-1.519, 2.88, 0.616], [-3.038, 9.008, 0.616], [1.519, 2.88, 0.616], [0.0, 0.008, 1.156], [-4.557, 6.136, 1.156], [1.519, 6.136, 1.156], [-1.519, 6.136, 1.156], [0.0, 5.143, 1.445], [3.038, 5.143, 1.445], [-3.038, 5.143, 1.445], [-6.076, 5.143, 1.445], [0.0, 3.233, 1.775], [-4.557, 9.361, 1.775], [-3.038, 3.233, 1.775], [-1.519, 9.361, 1.775], [0.0, 1.343, 2.462], [-4.557, 7.471, 2.462], [1.519, 7.471, 2.462], [-1.519, 7.471, 2.462], [0.0, 9.527, 3.178], [-1.519, 3.399, 3.178], [-3.038, 9.527, 3.178], [1.519, 3.399, 3.178], [0.0, 7.636, 3.866], [-1.519, 1.509, 3.866], [-3.038, 7.636, 3.866], [-6.076, 7.636, 3.866], [0.0, 5.727, 4.196], [3.038, 5.727, 4.196], [-3.038, 5.727, 4.196], [-6.076, 5.727, 4.196], [-4.557, 4.734, 4.484], [-1.519, 4.734, 4.484], [-3.038, 10.861, 4.484], [1.519, 4.734, 4.484], [-0.018, 1.909, 5.043], [-4.549, 7.997, 5.044], [1.515, 7.989, 5.08], [-1.493, 7.934, 5.106], [-4.539, 4.279, 6.289], [-1.558, 4.358, 6.321], [-3.018, 10.338, 6.234], [1.496, 4.243, 6.247], [-0.013, 1.43, 6.79], [-4.558, 7.518, 6.796], [1.532, 7.578, 6.841], [-1.491, 7.504, 6.878], [-6.099, 6.536, 7.036], [3.036, 6.527, 7.175], [-3.035, 6.583, 7.266], [0.055, 6.559, 7.414], [3.05, 4.567, 7.32], [-0.021, 4.561, 7.385], [-1.514, 10.771, 7.377], [-3.067, 4.68, 7.504], [-4.544, 8.867, 8.097], [-0.124, 2.742, 8.148], [-1.514, 8.867, 8.207], [-3.097, 2.76, 8.228], [-3.042, 10.925, 8.72], [1.446, 4.71, 8.741], [-4.556, 4.86, 8.859], [-1.568, 4.794, 9.044], [-3.084, 9.024, 9.451], [-0.034, 9.16, 9.552], [-6.164, 7.24, 9.574], [1.467, 2.971, 9.6], [-1.558, 2.95, 9.666], [1.18, 6.214, 9.68], [-0.148, 0.188, 9.71], [2.773, 7.169, 9.846], [-3.046, 7.216, 10.22], [-4.724, 6.219, 10.268], [-0.18, 7.291, 10.348], [-1.778, 5.773, 10.655], [-4.52, 9.53, 10.625], [-1.542, 9.513, 10.82], [-0.027, 2.996, 10.922], [-3.095, 3.108, 11.007], [1.321, 5.475, 11.47], [-3.193, 11.94, 11.506], [-6.099, 4.921, 12.075], [2.89, 4.566, 12.153], [1.211, 7.443, 12.155], [-1.462, 8.044, 12.169], [0.365, 1.431, 12.608], [0.076, 4.282, 12.72], [1.824, 2.816, 12.791], [-2.858, 4.133, 12.784], [-4.405, 5.33, 12.908], [-4.332, 7.294, 13.046], [-1.446, 4.248, 14.25], [-2.586, 8.966, 14.276], [0.287, 8.547, 14.286], [-3.435, 11.646, 14.368], [1.394, 5.942, 14.38], [-1.564, 2.026, 14.418], [-1.32, 6.415, 14.452], [-5.307, 4.92, 14.6], [2.372, 3.459, 14.58], [0.003, 4.223, 15.923], [-3.779, 7.272, 16.02], [-6.725, 7.244, 15.967], [-2.923, 4.144, 15.965], [2.736, 5.725, 16.584], [-1.081, 8.762, 16.523], [0.828, 7.258, 16.566], [-2.959, 10.304, 16.572], [-1.378, 2.185, 16.974], [-5.187, 5.252, 17.048], [-5.322, 9.248, 17.034], [-1.518, 6.183, 16.978], [0.876, 5.262, 18.314], [-2.914, 8.334, 18.336], [-7.563, 6.169, 18.32], [-3.798, 3.109, 18.34], [-1.456, 4.188, 18.697], [-5.245, 7.255, 18.726], [0.434, 2.653, 18.747], [-3.341, 5.72, 18.75], [2.309, 7.239, 19.29], [-1.494, 10.295, 19.34], [-4.446, 10.34, 19.305], [-0.657, 7.253, 19.291], [-1.034, 2.787, 20.866], [-4.794, 5.839, 20.889], [0.655, 4.919, 20.86], [-3.119, 7.984, 20.88], [-5.672, 8.672, 20.866], [-1.893, 5.607, 20.88], [0.247, 0.423, 20.853], [-3.581, 3.457, 20.925], [2.278, 7.251, 22.404], [-1.476, 10.316, 22.449], [-4.431, 10.372, 22.364], [-0.647, 7.305, 22.415]]}, "structure_relaxed_in_r2scan": {"lattice_angstrom": [[4.557, 6.128, 0.0], [-7.596, 6.128, 0.0], [-3.761, 2.174, 38.124]], "species": ["Ti", "Ti", "Ti", "Ti", "Si", "Si", "Si", "Si", "Si", "Si", "Si", "Si", "Ti", "Ti", "Ti", "Ti", "Ti", "Ti", "Ti", "Ti", "O", "O", "O", "O", "O", "O", "O", "Ga", "O", "Ga", "O", "Ga", "O", "Ga", "O", "Ga", "Ga", "Ga", "Ga", "O", "O", "O", "O", "O", "O", "O", "O", "Ga", "Ga", "Ga", "Ga", "O", "O", "O", "O", "Ga", "Ga", "Ga", "Ga", "O", "O", "O", "O", "O", "O", "O", "O", "Ga", "Ga", "Ga", "Ga", "O", "O", "O", "O", "Ga", "Ga", "Ga", "Ga", "O", "O", "O", "O", "O", "O", "O", "O", "Ga", "Ga", "Ga", "Ga", "O", "O", "O", "O", "Ga", "Ga", "Ga", "Ga", "O", "O", "O", "O", "O", "O", "O", "O", "Ga", "Ga", "Ga", "Ga", "O", "O", "O", "O", "Ga", "Ga", "Ga", "Ga", "O", "O", "O", "O", "O", "O", "O", "O", "Ga", "Ga", "Ga", "Ga", "O", "O", "O", "O", "Ga", "Ga", "Ga", "Ga", "O", "O", "O", "O", "O", "O", "O", "O", "Ga", "Ga", "Ga", "Ga", "O", "O", "O", "O", "Ga", "Ga", "Ga", "Ga", "O", "O", "O", "O", "O", "O", "O", "O", "Ga", "Ga", "O", "Ga", "Ga", "Ga", "Ga", "O", "O", "Ga", "O", "Ga", "O", "O", "O", "O", "O", "O", "Ti", "Ti", "Ti", "Ti", "Ti", "Ti", "O", "Ti", "O", "Ti", "O", "Si", "Si", "Si", "Si", "Ti", "Ti", "Ti", "Ti", "Ti", "Ti", "Ti", "Ti", "Ti", "Ti", "Ti", "Ti", "Si", "Si", "Si", "Si", "Si", "Si", "Si", "Si", "Ti", "Ti", "Ti", "Ti", "Ti", "Ti", "Ti", "Ti", "Si", "Si", "Ti", "Ti", "Si", "Si", "Ti", "Ti", "Ti", "Ti", "Ti", "Ti"], "cartesian_positions_angstrom": [[-3.37, 6.619, -15.117], [-5.287, 8.133, -15.062], [0.443, 3.535, -15.02], [-1.462, 5.048, -15.032], [-3.834, 4.02, -14.736], [-2.971, 9.246, -14.717], [0.871, 6.208, -14.695], [-0.057, 0.898, -14.601], [-1.468, 7.144, -13.535], [-5.265, 6.094, -13.516], [2.324, 3.959, -13.328], [-1.396, 2.944, -13.341], [-1.126, 9.673, -12.988], [0.798, 8.159, -12.876], [2.626, 6.527, -12.644], [-2.958, 11.253, -12.71], [0.092, 5.15, -12.462], [-3.009, 5.069, -12.462], [-3.646, 8.11, -12.422], [0.837, 1.801, -12.284], [-4.218, 3.637, -11.588], [-2.576, 9.687, -11.547], [0.849, 6.658, -11.386], [-1.4, 4.993, -11.097], [-6.262, 6.386, -10.845], [-3.328, 6.508, -10.913], [3.217, 6.132, -10.745], [1.559, 3.7, -10.465], [-4.601, 8.569, -10.102], [-1.391, 3.421, -10.085], [0.084, 2.363, -10.09], [0.084, 9.292, -9.846], [-1.421, 8.238, -9.739], [-2.946, 9.326, -9.802], [-2.83, 2.371, -9.678], [-4.763, 6.609, -9.666], [1.665, 6.579, -9.582], [-1.788, 6.389, -9.662], [0.005, 0.478, -9.507], [1.57, 4.736, -8.854], [-4.602, 4.697, -8.826], [-2.977, 10.796, -8.731], [-1.546, 4.696, -8.674], [0.113, 6.735, -8.179], [-3.114, 6.746, -8.169], [-6.073, 6.778, -8.146], [3.125, 6.758, -8.101], [0.023, 4.92, -7.431], [3.058, 4.873, -7.411], [-1.505, 11.002, -7.384], [-3.042, 4.89, -7.366], [-4.522, 9.069, -7.164], [0.002, 2.981, -7.158], [-1.501, 9.05, -7.094], [-3.06, 2.972, -7.036], [0.012, 8.018, -6.819], [-6.069, 8.127, -6.838], [-3.024, 8.044, -6.809], [-1.516, 1.991, -6.812], [-3.022, 11.359, -6.239], [-4.561, 5.254, -6.243], [1.542, 5.206, -6.258], [-1.507, 5.292, -6.227], [0.002, 7.61, -5.025], [-1.514, 1.511, -5.035], [-3.042, 7.623, -5.028], [-6.075, 7.658, -5.052], [-3.038, 10.878, -4.484], [-4.557, 4.751, -4.484], [1.519, 4.751, -4.484], [-1.519, 4.751, -4.484], [0.0, 3.757, -4.196], [-4.557, 9.885, -4.196], [-3.038, 3.757, -4.196], [-1.519, 9.885, -4.196], [0.0, 1.848, -3.866], [-4.557, 7.976, -3.866], [1.519, 7.976, -3.866], [-1.519, 7.976, -3.866], [-3.038, 12.213, -3.178], [-4.557, 6.085, -3.178], [1.519, 6.085, -3.178], [-1.519, 6.085, -3.178], [0.0, 8.141, -2.462], [-1.519, 2.013, -2.462], [-3.038, 8.141, -2.462], [-6.076, 8.141, -2.462], [0.0, 6.251, -1.775], [3.038, 6.251, -1.775], [-3.038, 6.251, -1.775], [-6.076, 6.251, -1.775], [0.0, 4.341, -1.445], [3.038, 4.341, -1.445], [-3.038, 4.341, -1.445], [-1.519, 10.469, -1.445], [0.0, 9.476, -1.156], [-1.519, 3.348, -1.156], [-3.038, 9.476, -1.156], [1.519, 3.348, -1.156], [0.0, 0.476, -0.616], [-4.557, 6.604, -0.616], [1.519, 6.604, -0.616], [-1.519, 6.604, -0.616], [0.0, 9.008, 0.616], [-1.519, 2.88, 0.616], [-3.038, 9.008, 0.616], [1.519, 2.88, 0.616], [0.0, 0.008, 1.156], [-4.557, 6.136, 1.156], [1.519, 6.136, 1.156], [-1.519, 6.136, 1.156], [0.0, 5.143, 1.445], [3.038, 5.143, 1.445], [-3.038, 5.143, 1.445], [-6.076, 5.143, 1.445], [0.0, 3.233, 1.775], [-4.557, 9.361, 1.775], [-3.038, 3.233, 1.775], [-1.519, 9.361, 1.775], [0.0, 1.343, 2.462], [-4.557, 7.471, 2.462], [1.519, 7.471, 2.462], [-1.519, 7.471, 2.462], [0.0, 9.527, 3.178], [-1.519, 3.399, 3.178], [-3.038, 9.527, 3.178], [1.519, 3.399, 3.178], [0.0, 7.636, 3.866], [-1.519, 1.509, 3.866], [-3.038, 7.636, 3.866], [-6.076, 7.636, 3.866], [0.0, 5.727, 4.196], [3.038, 5.727, 4.196], [-3.038, 5.727, 4.196], [-6.076, 5.727, 4.196], [-4.557, 4.734, 4.484], [-1.519, 4.734, 4.484], [-3.038, 10.861, 4.484], [1.519, 4.734, 4.484], [-0.015, 1.888, 5.013], [-4.553, 7.981, 5.023], [1.513, 7.984, 5.042], [-1.506, 7.94, 5.067], [-4.552, 4.269, 6.262], [-1.568, 4.323, 6.282], [-3.022, 10.342, 6.218], [1.492, 4.234, 6.227], [-0.018, 1.426, 6.785], [-4.571, 7.524, 6.806], [1.516, 7.577, 6.826], [-1.517, 7.525, 6.868], [-6.103, 6.53, 6.991], [3.021, 6.526, 7.078], [-3.047, 6.565, 7.192], [0.021, 6.555, 7.278], [3.046, 4.574, 7.33], [-0.043, 4.568, 7.385], [-1.514, 10.763, 7.399], [-3.075, 4.659, 7.501], [-4.532, 8.878, 8.076], [-0.108, 2.744, 8.101], [-1.539, 8.869, 8.182], [-3.12, 2.749, 8.182], [-3.051, 10.957, 8.693], [1.435, 4.749, 8.703], [-4.578, 4.851, 8.827], [-1.586, 4.783, 8.944], [-3.084, 9.039, 9.503], [-0.042, 9.159, 9.578], [-6.138, 7.256, 9.581], [1.494, 2.988, 9.598], [-1.558, 2.956, 9.657], [1.244, 6.212, 9.732], [-0.108, 0.193, 9.748], [2.818, 7.182, 9.771], [-3.056, 7.222, 10.261], [-4.744, 6.194, 10.325], [-0.167, 7.281, 10.287], [-1.776, 5.742, 10.619], [-4.537, 9.6, 10.59], [-1.568, 9.48, 10.803], [-0.01, 3.09, 10.845], [-3.094, 3.108, 10.957], [1.351, 5.541, 11.477], [-3.197, 11.977, 11.514], [-6.17, 4.846, 12.169], [2.883, 4.568, 12.228], [1.168, 7.493, 12.173], [-1.5, 7.935, 12.145], [0.468, 1.366, 12.746], [0.096, 4.271, 12.618], [1.868, 2.782, 12.782], [-2.784, 4.182, 12.831], [-4.445, 5.241, 12.928], [-4.194, 7.179, 13.118], [-1.415, 4.23, 14.359], [-2.501, 8.954, 14.288], [0.273, 8.57, 14.29], [-3.38, 11.596, 14.392], [1.419, 5.889, 14.384], [-1.553, 2.003, 14.441], [-1.332, 6.42, 14.49], [-5.264, 4.94, 14.67], [2.398, 3.375, 14.6], [0.035, 4.173, 15.953], [-3.741, 7.267, 16.035], [-6.693, 7.226, 16.008], [-2.913, 4.16, 15.993], [2.753, 5.7, 16.584], [-1.06, 8.755, 16.549], [0.85, 7.254, 16.556], [-2.917, 10.302, 16.598], [-1.359, 2.16, 17.01], [-5.158, 5.24, 17.101], [-5.281, 9.246, 17.066], [-1.48, 6.178, 17.026], [0.893, 5.258, 18.322], [-2.892, 8.334, 18.36], [-7.55, 6.168, 18.338], [-3.782, 3.105, 18.347], [-1.434, 4.17, 18.704], [-5.225, 7.25, 18.749], [0.462, 2.647, 18.77], [-3.317, 5.716, 18.774], [2.323, 7.226, 19.309], [-1.477, 10.291, 19.368], [-4.427, 10.346, 19.343], [-0.635, 7.258, 19.336], [-1.018, 2.775, 20.875], [-4.771, 5.831, 20.91], [0.665, 4.899, 20.882], [-3.111, 7.966, 20.902], [-5.648, 8.658, 20.889], [-1.884, 5.588, 20.898], [0.272, 0.419, 20.881], [-3.562, 3.444, 20.931], [2.277, 7.215, 22.361], [-1.477, 10.307, 22.437], [-4.42, 10.369, 22.361], [-0.648, 7.274, 22.429]]}}], "notes_on_the_results": {"notes": ["in cell 1 one or more of the contact's atoms have at least four O neighbours, as in their oxide, which the mixed layer's thickness can miss; the barrier is that of this reacted interface", "in cell 1 the two interfaces together hold much more O than the semiconductor's formula gives, as the search could add and remove atoms; a real contact with less O to draw on could have another barrier", "at electron barriers under 0.31 eV the Fermi level is inside r²SCAN's own conduction band, whose electrons may hold the barrier up", "in its cell the two crystals have mixed, so the interface isn't abrupt: the barrier there is that of the mixed layer found, and not of the contact's own crystal and face, and the interface energy includes the heat of that reaction, as far as this thin cell and short search let it go", "the search could add or remove atoms at the chemical potentials given, as if from a reservoir, and the interface energy includes what that gained; had the two crystals been their only source, with pure elements left over, the same cells would give 0.90 J/m², or less if those elements reacted in turn", "the valence edge is the highest level on the k-mesh, without spin–orbit coupling, so the gap and the hole barrier may be a little over this method's converged values"]}, "run_times": ["structure search with the learned potential PET-MAD (240 atoms): 1,784 s on 16 vCPUs (AMD EPYC).", "r²SCAN relaxation (240 atoms): 560 s on 16 vCPUs (Intel Xeon).", "r²SCAN single point (240 atoms): 575 s on 60 vCPUs (AMD EPYC)."]}